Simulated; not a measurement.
{"formula": "Cs2Rb3TlCl6", "space_group": "C2/m", "property": "effective masses", "method": {"name": "r²SCAN+rVV10 without spin–orbit coupling or phonons, as the bare bands' conductivity masses, averaged over each edge's carriers at 300 K", "program": "The DFT code and BoltzTraP2 26.3.1"}, "notes": ["A carrier's mass is the harmonic mean over directions.", "The distance to the next band is the least at one k-point, among the states within 0.1 eV of the edge.", "Spin–orbit coupling on its heavy atoms can change the masses markedly.", "Coordinates of k are in the reciprocal axes of the conventional cell.", "The remaining notes are on the crystal's structure and ground state.", "Without spin–orbit coupling, the gap in r²SCAN+rVV10 of a halide of Tl or Pb is typically about 10% too narrow.", "With spin–orbit coupling a gap in r²SCAN+rVV10 is usually too narrow, so it needn't be nearer the real one than the gap without."], "caution": "Some of these results are doubtful; see the notes after them.", "structure": {"cell": {"a": 20.499, "b": 4.682, "c": 9.428, "beta": 103.76}, "sites": [["Cs", "4i", 0.3349, 0, 0.1694], ["Rb", "2a", 0, 0, 0], ["Rb", "4i", 0.3327, 0, 0.6639], ["Tl", "2c", 0, 0, 0.5], ["Cl", "4i", 0.1628, 0, 0.094], ["Cl", "4i", 0.164, 0, 0.5703], ["Cl", "4i", 0.4954, 0, 0.7425]], "relaxed_in": "r²SCAN+rVV10", "starting_structure": "a calculated one from the Alexandria database"}, "values": {"electron_mass_mₑ": 0.83, "electron_masses_by_direction_mₑ": {"along b": 0.5, "along c": 0.77, "normal to the bc plane": 3.2}, "electron_density_of_states_mass_mₑ": 0.96, "effective_density_of_conduction_states_at_300_K_per_cm3": 2.4e+19, "conduction_bottom_at": "zone-boundary point k = (0, 0, 0.5)", "distance_to_the_next_conduction_band_eV": 0.46, "hole_mass_mₑ": 8.0, "hole_masses_by_direction_mₑ": {"along b": 6.2, "at 13° from c": 6.9, "at 13° from the normal to the bc plane": 15}, "hole_density_of_states_mass_mₑ": 11, "effective_density_of_valence_states_at_300_K_per_cm3": 8.6e+20, "valence_top_at": "near k = (0.96, 0.26, −0.02)", "distance_to_the_next_valence_band_eV": 0.6}, "ground_state": {"method": "r²SCAN+rVV10", "program": "dft", "energy_above_hull_meV_per_atom": 30, "magnetic_order": "none"}, "notes_on_the_results": {"on_the_method": {"known_error": "We have no test on bands as narrow as its holes', whose masses depend strongly on the functional, and whose real carriers often hop as small polarons."}}, "run_times": {"this_property": ["r²SCAN+rVV10 single point with band energies, 5 runs (12 atoms, 24 k-points): from 7 s (bands at 40 k-points) to 21 s (bands at 320 k-points) on 16 vCPUs (Intel Xeon), summing to 78 s.", "r²SCAN+rVV10 single point with band energies (12 atoms, 24 k-points, bands at 1 k-point): 14 s on 4 vCPUs (Intel Xeon).", "BoltzTraP2, band interpolation and Boltzmann transport (12 atoms, 3 bands, 473 irreducible k-points): 3 s on 4 vCPUs (AMD EPYC).", "Together these used 22 vCPU-minutes."]}}